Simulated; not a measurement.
{"series": "F, at the dangling bond that H104 leaves in a stack of HfO₂/SiO₂ on Si(001), and in stacks of the same bonding, by the channel's share of Ge", "what_changes": "the channel's share of Ge", "about": "These values are gathered from the members' own records, and the series may have further members that aren't given here. A pair of members is compared in the methods that have both. The methods disagree on it if two put it in opposite orders, each by more than any stated margin, and it's otherwise too close to tell if one is within that margin. Signs are counted likewise. A percentage is null where the mean size is within the margin. Agreement between methods doesn't show that they're right.", "quantities": [{"quantity": "the binding energy against the free atoms or radicals, in eV, with the Fermi level at mid-gap in the material that each member names", "methods_and_checks": [{"for": ["0%: a dangling bond on Si, backed by three Si, with Si"], "about": "Plane-wave PAW DFT, with waves that fade out about a cutoff of 510 eV and end at 561, the one k-point (¼, ¼, ¼) and 0.01 eV of Gaussian smearing. The meta-GGA r²SCAN and the screened hybrid HSE06 each relaxed all the atoms, at a fixed lattice. The learned potential PET-MAD proposed the forms. Each defect is in its lowest held charge, and a group such as OH is whole unless a note says otherwise. A layer's band edges are calculated apart, in the same functional on a k-mesh, and lined up by the potential at its inner atoms. They are the bulk material's, and lack a thin layer's confinement, though a monolayer's are those of the lone sheet. A crystal's have r²SCAN's shift from spin–orbit coupling, which nothing else has, and a glass's lie in the tails of its bands. Against 10 measured activation energies of H₂'s reaction with dangling bonds and of the H's loss, with zero-point terms, HSE06 was 0.35 eV off on average (16% of their size). That missed our marks, but beat predicting no change between like cases. The others' mean misses were: HISS 0.36 eV (17%), r²SCAN 0.39 eV (18%). At the Si and Ge of a channel, its barriers counted from H₂ in the gas were on average 0.33 eV too low (21%), and its energies to free an H atom 0.48 eV too high (18%). Some of the measured barriers count from H₂ dissolved in the oxide, which could move that first error by 0.1 eV (6%) either way. Those are all in Si, SiGe, SiC or SiO₂, and no other material's, passivant's or step's energy was checked. r²SCAN's anharmonic X–H stretches were on average 2.6% from 12 measured ones, some of them on free surfaces. That failed our check, as it did no better between like cases than predicting no change. Against 10 measured levels of dangling bonds at Si and SiC under SiO₂, HSE06 was 0.58 eV off on average (28% of the gap). That failed our check, as it did no better between like cases than predicting no change. On Si its +1/0 levels were on average 0.31 eV too low (28%), and its 0/−1 levels 0.13 eV too high (12%). On SiC those of a C adatom over a second-layer C, which may not be the measured centre, were 2.01 eV too high (62%). Against 46 measured levels of main-group defects in bulk crystals, placed in the middle of such stacks' channels, HSE06 gave a value for 43, and was 0.13 eV off on average (7% of the gap). That missed our marks, but beat predicting no change between like cases. Against 24 measured levels of transition metals placed likewise, HSE06 was 0.18 eV off on average (13% of the gap). That passed our check. Against 9 measured levels in insulators, which are less surely assigned, HSE06 gave a value for 7, and was 0.54 eV off on average (8% of the insulator's calculated gap), mostly too low. That missed our marks, but beat predicting no change between like cases. Against 36 measured valence offsets at insulators, HSE06 was 0.73 eV off on average (36% of their size), mostly too low. That missed our marks, but beat predicting no change between like cases. HSE06's isotropic hyperfine couplings were a median of 22% from 9 measured ones. That missed our marks, but beat predicting no change between like cases. For HfO₂/SiO₂ on Si(001), the HSE06 barrier for holes from Si into amorphous SiO₂, as a mean over its interfaces, is 0.61 eV (14%) under the median of 4 laboratories' measurements. For HfO₂/SiO₂ on Si(001), the HSE06 barrier for holes from amorphous HfO₂ into amorphous SiO₂, as a mean over its interfaces, is 0.54 eV (53%) under the median of 2 laboratories' measurements. For HfO₂/SiO₂ on Si(001), the HSE06 barrier for electrons from the valence edge of Si into amorphous SiO₂, as a mean over its interfaces, is 0.63 eV (15%) under the median of 2 laboratories' measurements. "}, {"for": ["25%: a dangling bond on Si, backed by two Si and one Ge, with Si₀.₇₅Ge₀.₂₅"], "about": "Plane-wave PAW DFT, with waves that fade out about a cutoff of 510 eV and end at 561, the one k-point (¼, ¼, ¼) and 0.01 eV of Gaussian smearing. The meta-GGA r²SCAN and the screened hybrid HSE06 each relaxed all the atoms, at a fixed lattice. The learned potential PET-MAD proposed the forms. Each defect is in its lowest held charge, and a group such as OH is whole unless a note says otherwise. A layer's band edges are calculated apart, in the same functional on a k-mesh, and lined up by the potential at its inner atoms. They are the bulk material's, and lack a thin layer's confinement, though a monolayer's are those of the lone sheet. A crystal's have r²SCAN's shift from spin–orbit coupling, which nothing else has, and a glass's lie in the tails of its bands. Against 10 measured activation energies of H₂'s reaction with dangling bonds and of the H's loss, with zero-point terms, HSE06 was 0.35 eV off on average (16% of their size). That missed our marks, but beat predicting no change between like cases. The others' mean misses were: HISS 0.36 eV (17%), r²SCAN 0.39 eV (18%). At the Si and Ge of a channel, its barriers counted from H₂ in the gas were on average 0.33 eV too low (21%), and its energies to free an H atom 0.48 eV too high (18%). Some of the measured barriers count from H₂ dissolved in the oxide, which could move that first error by 0.1 eV (6%) either way. Those are all in Si, SiGe, SiC or SiO₂, and no other material's, passivant's or step's energy was checked. r²SCAN's anharmonic X–H stretches were on average 2.6% from 12 measured ones, some of them on free surfaces. That failed our check, as it did no better between like cases than predicting no change. Against 10 measured levels of dangling bonds at Si and SiC under SiO₂, HSE06 was 0.58 eV off on average (28% of the gap). That failed our check, as it did no better between like cases than predicting no change. On Si its +1/0 levels were on average 0.31 eV too low (28%), and its 0/−1 levels 0.13 eV too high (12%). On SiC those of a C adatom over a second-layer C, which may not be the measured centre, were 2.01 eV too high (62%). Against 46 measured levels of main-group defects in bulk crystals, placed in the middle of such stacks' channels, HSE06 gave a value for 43, and was 0.13 eV off on average (7% of the gap). That missed our marks, but beat predicting no change between like cases. Against 24 measured levels of transition metals placed likewise, HSE06 was 0.18 eV off on average (13% of the gap). That passed our check. Against 9 measured levels in insulators, which are less surely assigned, HSE06 gave a value for 7, and was 0.54 eV off on average (8% of the insulator's calculated gap), mostly too low. That missed our marks, but beat predicting no change between like cases. Against 36 measured valence offsets at insulators, HSE06 was 0.73 eV off on average (36% of their size), mostly too low. That missed our marks, but beat predicting no change between like cases. HSE06's isotropic hyperfine couplings were a median of 22% from 9 measured ones. That missed our marks, but beat predicting no change between like cases. For HfO₂/SiO₂ on Si₀.₇₅Ge₀.₂₅(001), the HSE06 barrier for holes from amorphous HfO₂ into amorphous SiO₂, as a mean over its interfaces, is 0.54 eV (53%) under the median of 2 laboratories' measurements. "}, {"for": ["50%: a dangling bond on Si, backed by two Si and one Ge, with Si₀.₅Ge₀.₅"], "about": "Plane-wave PAW DFT, with waves that fade out about a cutoff of 510 eV and end at 561, the one k-point (¼, ¼, ¼) and 0.01 eV of Gaussian smearing. The meta-GGA r²SCAN and the screened hybrid HSE06 each relaxed all the atoms, at a fixed lattice. The learned potential PET-MAD proposed the forms. Each defect is in its lowest held charge, and a group such as OH is whole unless a note says otherwise. A layer's band edges are calculated apart, in the same functional on a k-mesh, and lined up by the potential at its inner atoms. They are the bulk material's, and lack a thin layer's confinement, though a monolayer's are those of the lone sheet. A crystal's have r²SCAN's shift from spin–orbit coupling, which nothing else has, and a glass's lie in the tails of its bands. Against 10 measured activation energies of H₂'s reaction with dangling bonds and of the H's loss, with zero-point terms, HSE06 was 0.35 eV off on average (16% of their size). That missed our marks, but beat predicting no change between like cases. The others' mean misses were: HISS 0.36 eV (17%), r²SCAN 0.39 eV (18%). At the Si and Ge of a channel, its barriers counted from H₂ in the gas were on average 0.33 eV too low (21%), and its energies to free an H atom 0.48 eV too high (18%). Some of the measured barriers count from H₂ dissolved in the oxide, which could move that first error by 0.1 eV (6%) either way. Those are all in Si, SiGe, SiC or SiO₂, and no other material's, passivant's or step's energy was checked. r²SCAN's anharmonic X–H stretches were on average 2.6% from 12 measured ones, some of them on free surfaces. That failed our check, as it did no better between like cases than predicting no change. Against 10 measured levels of dangling bonds at Si and SiC under SiO₂, HSE06 was 0.58 eV off on average (28% of the gap). That failed our check, as it did no better between like cases than predicting no change. On Si its +1/0 levels were on average 0.31 eV too low (28%), and its 0/−1 levels 0.13 eV too high (12%). On SiC those of a C adatom over a second-layer C, which may not be the measured centre, were 2.01 eV too high (62%). Against 46 measured levels of main-group defects in bulk crystals, placed in the middle of such stacks' channels, HSE06 gave a value for 43, and was 0.13 eV off on average (7% of the gap). That missed our marks, but beat predicting no change between like cases. Against 24 measured levels of transition metals placed likewise, HSE06 was 0.18 eV off on average (13% of the gap). That passed our check. Against 9 measured levels in insulators, which are less surely assigned, HSE06 gave a value for 7, and was 0.54 eV off on average (8% of the insulator's calculated gap), mostly too low. That missed our marks, but beat predicting no change between like cases. Against 36 measured valence offsets at insulators, HSE06 was 0.73 eV off on average (36% of their size), mostly too low. That missed our marks, but beat predicting no change between like cases. HSE06's isotropic hyperfine couplings were a median of 22% from 9 measured ones. That missed our marks, but beat predicting no change between like cases. For HfO₂/SiO₂ on Si₀.₅Ge₀.₅(001), the HSE06 barrier for holes from amorphous HfO₂ into amorphous SiO₂, as a mean over its interfaces, is 0.54 eV (53%) under the median of 2 laboratories' measurements. For HfO₂/SiO₂ on Si₀.₅Ge₀.₅(001), the HSE06 barrier for electrons from Si₀.₅Ge₀.₅ into amorphous SiO₂, as a mean over its interfaces, is 0.75 eV (24%) under one laboratory's measurement. "}], "members": [{"member": "0%: a dangling bond on Si, backed by three Si, with Si", "note": "The stack was built round an H atom at this site, so a larger passivant may have less room than one that was there as the insulator grew.", "HSE06": 5.66, "HISS": 5.76, "r²SCAN": 5.77}, {"member": "25%: a dangling bond on Si, backed by two Si and one Ge, with Si₀.₇₅Ge₀.₂₅", "note": "The stack was built round an H atom at this site, so a larger passivant may have less room than one that was there as the insulator grew.", "HSE06": 5.69, "HISS": 5.79, "r²SCAN": 5.8}, {"member": "50%: a dangling bond on Si, backed by two Si and one Ge, with Si₀.₅Ge₀.₅", "note": "At mid-gap HSE06 has the charge −1 when bare, and 0 with the passivant. The stack was built round an H atom at this site, so a larger passivant may have less room than one that was there as the insulator grew.", "HSE06": 5.61, "HISS": 5.78, "r²SCAN": 5.68}], "agreement": {"margin": 0.05, "all methods": {"on_each_member's_sign": {"agree": 3, "disagree": 0}, "on_each_pair's_order": {"agree": 0, "disagree": 0, "too_close_to_tell": 3}}, "HISS against HSE06": {"on_each_member's_sign": {"agree": 3, "disagree": 0}, "on_each_pair's_order": {"agree": 0, "disagree": 0, "too_close_to_tell": 3}, "mean_difference": 0.123, "mean_absolute_difference_as_percent_of_the_mean_size": 2.2, "mean_absolute_difference_in_changes_between_members_as_percent_of_their_mean_size": 87.5}, "r²SCAN against HSE06": {"on_each_member's_sign": {"agree": 3, "disagree": 0}, "on_each_pair's_order": {"agree": 1, "disagree": 0, "too_close_to_tell": 2}, "mean_difference": 0.0967, "mean_absolute_difference_as_percent_of_the_mean_size": 1.7, "mean_absolute_difference_in_changes_between_members_as_percent_of_their_mean_size": 50.0}}}, {"quantity": "the energy that passivation takes up, in eV, with atoms exchanged with their elements and the Fermi level at mid-gap in the material that each member names", "methods_and_checks": [{"for": ["0%: a dangling bond on Si, backed by three Si, with Si"], "about": "Plane-wave PAW DFT, with waves that fade out about a cutoff of 510 eV and end at 561, the one k-point (¼, ¼, ¼) and 0.01 eV of Gaussian smearing. The meta-GGA r²SCAN and the screened hybrid HSE06 each relaxed all the atoms, at a fixed lattice. The learned potential PET-MAD proposed the forms. Each defect is in its lowest held charge, and a group such as OH is whole unless a note says otherwise. A layer's band edges are calculated apart, in the same functional on a k-mesh, and lined up by the potential at its inner atoms. They are the bulk material's, and lack a thin layer's confinement, though a monolayer's are those of the lone sheet. A crystal's have r²SCAN's shift from spin–orbit coupling, which nothing else has, and a glass's lie in the tails of its bands. Against 10 measured activation energies of H₂'s reaction with dangling bonds and of the H's loss, with zero-point terms, HSE06 was 0.35 eV off on average (16% of their size). That missed our marks, but beat predicting no change between like cases. The others' mean misses were: HISS 0.36 eV (17%), r²SCAN 0.39 eV (18%). At the Si and Ge of a channel, its barriers counted from H₂ in the gas were on average 0.33 eV too low (21%), and its energies to free an H atom 0.48 eV too high (18%). Some of the measured barriers count from H₂ dissolved in the oxide, which could move that first error by 0.1 eV (6%) either way. Those are all in Si, SiGe, SiC or SiO₂, and no other material's, passivant's or step's energy was checked. r²SCAN's anharmonic X–H stretches were on average 2.6% from 12 measured ones, some of them on free surfaces. That failed our check, as it did no better between like cases than predicting no change. Against 10 measured levels of dangling bonds at Si and SiC under SiO₂, HSE06 was 0.58 eV off on average (28% of the gap). That failed our check, as it did no better between like cases than predicting no change. On Si its +1/0 levels were on average 0.31 eV too low (28%), and its 0/−1 levels 0.13 eV too high (12%). On SiC those of a C adatom over a second-layer C, which may not be the measured centre, were 2.01 eV too high (62%). Against 46 measured levels of main-group defects in bulk crystals, placed in the middle of such stacks' channels, HSE06 gave a value for 43, and was 0.13 eV off on average (7% of the gap). That missed our marks, but beat predicting no change between like cases. Against 24 measured levels of transition metals placed likewise, HSE06 was 0.18 eV off on average (13% of the gap). That passed our check. Against 9 measured levels in insulators, which are less surely assigned, HSE06 gave a value for 7, and was 0.54 eV off on average (8% of the insulator's calculated gap), mostly too low. That missed our marks, but beat predicting no change between like cases. Against 36 measured valence offsets at insulators, HSE06 was 0.73 eV off on average (36% of their size), mostly too low. That missed our marks, but beat predicting no change between like cases. HSE06's isotropic hyperfine couplings were a median of 22% from 9 measured ones. That missed our marks, but beat predicting no change between like cases. For HfO₂/SiO₂ on Si(001), the HSE06 barrier for holes from Si into amorphous SiO₂, as a mean over its interfaces, is 0.61 eV (14%) under the median of 4 laboratories' measurements. For HfO₂/SiO₂ on Si(001), the HSE06 barrier for holes from amorphous HfO₂ into amorphous SiO₂, as a mean over its interfaces, is 0.54 eV (53%) under the median of 2 laboratories' measurements. For HfO₂/SiO₂ on Si(001), the HSE06 barrier for electrons from the valence edge of Si into amorphous SiO₂, as a mean over its interfaces, is 0.63 eV (15%) under the median of 2 laboratories' measurements. "}, {"for": ["25%: a dangling bond on Si, backed by two Si and one Ge, with Si₀.₇₅Ge₀.₂₅"], "about": "Plane-wave PAW DFT, with waves that fade out about a cutoff of 510 eV and end at 561, the one k-point (¼, ¼, ¼) and 0.01 eV of Gaussian smearing. The meta-GGA r²SCAN and the screened hybrid HSE06 each relaxed all the atoms, at a fixed lattice. The learned potential PET-MAD proposed the forms. Each defect is in its lowest held charge, and a group such as OH is whole unless a note says otherwise. A layer's band edges are calculated apart, in the same functional on a k-mesh, and lined up by the potential at its inner atoms. They are the bulk material's, and lack a thin layer's confinement, though a monolayer's are those of the lone sheet. A crystal's have r²SCAN's shift from spin–orbit coupling, which nothing else has, and a glass's lie in the tails of its bands. Against 10 measured activation energies of H₂'s reaction with dangling bonds and of the H's loss, with zero-point terms, HSE06 was 0.35 eV off on average (16% of their size). That missed our marks, but beat predicting no change between like cases. The others' mean misses were: HISS 0.36 eV (17%), r²SCAN 0.39 eV (18%). At the Si and Ge of a channel, its barriers counted from H₂ in the gas were on average 0.33 eV too low (21%), and its energies to free an H atom 0.48 eV too high (18%). Some of the measured barriers count from H₂ dissolved in the oxide, which could move that first error by 0.1 eV (6%) either way. Those are all in Si, SiGe, SiC or SiO₂, and no other material's, passivant's or step's energy was checked. r²SCAN's anharmonic X–H stretches were on average 2.6% from 12 measured ones, some of them on free surfaces. That failed our check, as it did no better between like cases than predicting no change. Against 10 measured levels of dangling bonds at Si and SiC under SiO₂, HSE06 was 0.58 eV off on average (28% of the gap). That failed our check, as it did no better between like cases than predicting no change. On Si its +1/0 levels were on average 0.31 eV too low (28%), and its 0/−1 levels 0.13 eV too high (12%). On SiC those of a C adatom over a second-layer C, which may not be the measured centre, were 2.01 eV too high (62%). Against 46 measured levels of main-group defects in bulk crystals, placed in the middle of such stacks' channels, HSE06 gave a value for 43, and was 0.13 eV off on average (7% of the gap). That missed our marks, but beat predicting no change between like cases. Against 24 measured levels of transition metals placed likewise, HSE06 was 0.18 eV off on average (13% of the gap). That passed our check. Against 9 measured levels in insulators, which are less surely assigned, HSE06 gave a value for 7, and was 0.54 eV off on average (8% of the insulator's calculated gap), mostly too low. That missed our marks, but beat predicting no change between like cases. Against 36 measured valence offsets at insulators, HSE06 was 0.73 eV off on average (36% of their size), mostly too low. That missed our marks, but beat predicting no change between like cases. HSE06's isotropic hyperfine couplings were a median of 22% from 9 measured ones. That missed our marks, but beat predicting no change between like cases. For HfO₂/SiO₂ on Si₀.₇₅Ge₀.₂₅(001), the HSE06 barrier for holes from amorphous HfO₂ into amorphous SiO₂, as a mean over its interfaces, is 0.54 eV (53%) under the median of 2 laboratories' measurements. "}, {"for": ["50%: a dangling bond on Si, backed by two Si and one Ge, with Si₀.₅Ge₀.₅"], "about": "Plane-wave PAW DFT, with waves that fade out about a cutoff of 510 eV and end at 561, the one k-point (¼, ¼, ¼) and 0.01 eV of Gaussian smearing. The meta-GGA r²SCAN and the screened hybrid HSE06 each relaxed all the atoms, at a fixed lattice. The learned potential PET-MAD proposed the forms. Each defect is in its lowest held charge, and a group such as OH is whole unless a note says otherwise. A layer's band edges are calculated apart, in the same functional on a k-mesh, and lined up by the potential at its inner atoms. They are the bulk material's, and lack a thin layer's confinement, though a monolayer's are those of the lone sheet. A crystal's have r²SCAN's shift from spin–orbit coupling, which nothing else has, and a glass's lie in the tails of its bands. Against 10 measured activation energies of H₂'s reaction with dangling bonds and of the H's loss, with zero-point terms, HSE06 was 0.35 eV off on average (16% of their size). That missed our marks, but beat predicting no change between like cases. The others' mean misses were: HISS 0.36 eV (17%), r²SCAN 0.39 eV (18%). At the Si and Ge of a channel, its barriers counted from H₂ in the gas were on average 0.33 eV too low (21%), and its energies to free an H atom 0.48 eV too high (18%). Some of the measured barriers count from H₂ dissolved in the oxide, which could move that first error by 0.1 eV (6%) either way. Those are all in Si, SiGe, SiC or SiO₂, and no other material's, passivant's or step's energy was checked. r²SCAN's anharmonic X–H stretches were on average 2.6% from 12 measured ones, some of them on free surfaces. That failed our check, as it did no better between like cases than predicting no change. Against 10 measured levels of dangling bonds at Si and SiC under SiO₂, HSE06 was 0.58 eV off on average (28% of the gap). That failed our check, as it did no better between like cases than predicting no change. On Si its +1/0 levels were on average 0.31 eV too low (28%), and its 0/−1 levels 0.13 eV too high (12%). On SiC those of a C adatom over a second-layer C, which may not be the measured centre, were 2.01 eV too high (62%). Against 46 measured levels of main-group defects in bulk crystals, placed in the middle of such stacks' channels, HSE06 gave a value for 43, and was 0.13 eV off on average (7% of the gap). That missed our marks, but beat predicting no change between like cases. Against 24 measured levels of transition metals placed likewise, HSE06 was 0.18 eV off on average (13% of the gap). That passed our check. Against 9 measured levels in insulators, which are less surely assigned, HSE06 gave a value for 7, and was 0.54 eV off on average (8% of the insulator's calculated gap), mostly too low. That missed our marks, but beat predicting no change between like cases. Against 36 measured valence offsets at insulators, HSE06 was 0.73 eV off on average (36% of their size), mostly too low. That missed our marks, but beat predicting no change between like cases. HSE06's isotropic hyperfine couplings were a median of 22% from 9 measured ones. That missed our marks, but beat predicting no change between like cases. For HfO₂/SiO₂ on Si₀.₅Ge₀.₅(001), the HSE06 barrier for holes from amorphous HfO₂ into amorphous SiO₂, as a mean over its interfaces, is 0.54 eV (53%) under the median of 2 laboratories' measurements. For HfO₂/SiO₂ on Si₀.₅Ge₀.₅(001), the HSE06 barrier for electrons from Si₀.₅Ge₀.₅ into amorphous SiO₂, as a mean over its interfaces, is 0.75 eV (24%) under one laboratory's measurement. "}], "members": [{"member": "0%: a dangling bond on Si, backed by three Si, with Si", "note": "The stack was built round an H atom at this site, so a larger passivant may have less room than one that was there as the insulator grew.", "HSE06": -4.88, "HISS": -5.11, "r²SCAN": -4.91}, {"member": "25%: a dangling bond on Si, backed by two Si and one Ge, with Si₀.₇₅Ge₀.₂₅", "note": "The stack was built round an H atom at this site, so a larger passivant may have less room than one that was there as the insulator grew.", "HSE06": -4.91, "HISS": -5.15, "r²SCAN": -4.95}, {"member": "50%: a dangling bond on Si, backed by two Si and one Ge, with Si₀.₅Ge₀.₅", "note": "At mid-gap HSE06 has the charge −1 when bare, and 0 with the passivant. The stack was built round an H atom at this site, so a larger passivant may have less room than one that was there as the insulator grew.", "HSE06": -4.83, "HISS": -5.14, "r²SCAN": -4.82}], "agreement": {"margin": 0.05, "all methods": {"on_each_member's_sign": {"agree": 3, "disagree": 0}, "on_each_pair's_order": {"agree": 0, "disagree": 0, "too_close_to_tell": 3}}, "HISS against HSE06": {"on_each_member's_sign": {"agree": 3, "disagree": 0}, "on_each_pair's_order": {"agree": 0, "disagree": 0, "too_close_to_tell": 3}, "mean_difference": -0.26, "mean_absolute_difference_as_percent_of_the_mean_size": 5.3, "mean_absolute_difference_in_changes_between_members_as_percent_of_their_mean_size": 100.0}, "r²SCAN against HSE06": {"on_each_member's_sign": {"agree": 3, "disagree": 0}, "on_each_pair's_order": {"agree": 1, "disagree": 0, "too_close_to_tell": 2}, "mean_difference": -0.02, "mean_absolute_difference_as_percent_of_the_mean_size": 0.5, "mean_absolute_difference_in_changes_between_members_as_percent_of_their_mean_size": 62.5}}}]}